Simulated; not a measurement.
{"formula": "La2Mg3Ni2In", "space_group": "Cm", "property": "relaxed structure and formation energy", "method": {"name": "r²SCAN", "program": "dft", "known_error": "On alloys and other crystals with few anions or none in our tests, it missed measured formation enthalpies by 0.05 eV per atom and volumes by 1.5% on average. Its competing phases and elements may have used one too. Put on one zero, their energies agreed within 0.13 meV per atom in nine of ten, but about one magnetic run in fifty ended in another state."}, "notes": ["A learned potential took the relaxation's first steps, and DFT finished it. No distortion of lower symmetry was looked for, except any that an order of spins or orbitals brings, so the crystal may be unstable against one.", "The hull is built from a list of measured and predicted phases of these elements, in the same method. Most of those were relaxed by a learned potential and then loosely by DFT, which in a few left the potential's cell as it was.", "In our tests the cohesive energies of 22 transition metals missed by 0.4 eV per atom on average, and a compound carries its elements' errors in proportion.", "The states at the Fermi level are averaged over about 0.1 eV.", "A label such as La1 counts that element's sites, in the structure's order.", "Our list of phases has no other structure of this formula, so none was compared."], "values": {"formation_energy_eV_per_atom": -0.328, "energy_above_hull_meV_per_atom": 10, "cohesive_energy_eV_per_atom": 3.42, "band_gap_eV": 0.0, "states_at_fermi_level_per_eV_per_atom": 0.43, "unenhanced_sommerfeld_coefficient_mJ_per_K2_per_mol_of_atoms": 1.0, "density_g_per_cm3": 5.46, "volume_Å3_per_atom": 22.16, "magnetic_order": "none", "dimensions_of_bonding": 3, "is_polar": true, "nearest_neighbours_Å": {"La–Ni": 2.58, "Mg–Ni": 2.72, "Ni–In": 2.73}, "neighbours": {"La1": "3 Ni (1 at 2.58 and 2 at 3.27 Å), 7 Mg at 3.27 to 3.49 Å and 3 In (1 at 3.34 and 2 at 3.41 Å)", "La2": "3 Ni (1 at 2.61 and 2 at 3.24 Å), 8 Mg at 3.26 to 3.49 Å and 2 In at 3.44 Å", "Mg1": "3 Ni (1 at 2.72 and 2 at 2.77 Å), 3 In (2 at 3.02 and 1 at 3.23 Å), 1 Mg at 3.13 Å and 5 La (1 at 3.26, 2 at 3.44 and 2 at 3.49 Å)", "Mg2": "3 Ni (1 at 2.76 and 2 at 2.80 Å), 4 Mg (2 at 3.00, 1 at 3.13 and 1 at 3.27 Å) and 5 La (1 at 3.29, 2 at 3.44 and 2 at 3.46 Å)", "Mg3": "3 Ni (1 at 2.75 and 2 at 2.79 Å), 3 Mg (2 at 3.00 and 1 at 3.27 Å), 1 In at 3.14 Å and 5 La (1 at 3.27, 2 at 3.42 and 2 at 3.49 Å)", "Ni1": "3 La (1 at 2.58 and 2 at 3.27 Å), 4 Mg (1 at 2.72, 1 at 2.76 and 2 at 2.79 Å) and 2 In at 2.79 Å", "Ni2": "3 La (1 at 2.61 and 2 at 3.24 Å), 1 In at 2.73 Å and 5 Mg (1 at 2.75, 2 at 2.77 and 2 at 2.80 Å)", "In": "3 Ni (1 at 2.73 and 2 at 2.79 Å), 4 Mg (2 at 3.02, 1 at 3.14 and 1 at 3.23 Å) and 5 La (1 at 3.34, 2 at 3.41 and 2 at 3.44 Å)"}, "lowest_mixture_of_other_formulas": [{"formula": "LaMgIn", "space_group": "P-62m", "share_of_atoms": 0.375, "formation_energy_eV_per_atom": -0.542, "structure_is_by_analogy": true}, {"formula": "LaMg2Ni3", "space_group": "P6/mmm", "share_of_atoms": 0.375, "formation_energy_eV_per_atom": -0.221, "structure_is_by_analogy": true}, {"formula": "LaMg2Ni", "space_group": "Cmcm", "share_of_atoms": 0.25, "formation_energy_eV_per_atom": -0.208, "structure_is_from": "the Materials Project"}], "energy_above_that_mixture_meV_per_atom": 10}, "structure": {"cell": {"a": 9.91, "b": 4.484, "c": 7.981, "beta": 90.03}, "sites": [["La", "2a", 0, 0, 0], ["La", "2a", 0.0997, 0, 0.4988], ["Mg", "2a", 0.3891, 0, 0.6936], ["Mg", "2a", 0.3904, 0, 0.3008], ["Mg", "2a", 0.7092, 0, 0.193], ["Ni", "2a", 0.2604, 0, 0.9948], ["Ni", "2a", 0.836, 0, 0.5002], ["In", "2a", 0.7036, 0, 0.7999]], "relaxed_in": "r²SCAN", "before_relaxation": {"source": "a calculated one from the Open Quantum Materials Database", "space_group": "Cm", "cell": {"a": 9.985, "b": 4.359, "c": 8.107, "beta": 90.03}, "sites": [["La", "2a", 0, 0, 0], ["La", "2a", 0.1111, 0, 0.497], ["Mg", "2a", 0.3984, 0, 0.6924], ["Mg", "2a", 0.3997, 0, 0.3015], ["Mg", "2a", 0.7119, 0, 0.1932], ["Ni", "2a", 0.2753, 0, 0.9963], ["Ni", "2a", 0.8342, 0, 0.4989], ["In", "2a", 0.7067, 0, 0.8002]]}}, "notes_on_the_results": {"notes": ["The formation energy is relative to double hcp La, hcp Mg, ferromagnetic fcc Ni and tetragonal In.", "No lower state came from starting with parallel or opposed spins."]}, "run_times": {"relaxation_and_ground_state": ["The learned potential PET-OMat, first guess at the structure, which DFT may not use (8 atoms): 9 s on 4 vCPUs (AMD EPYC).", "r²SCAN single point, 5 runs (8 atoms): from 19 s (240 k-points, light settings) to 32 s (60 k-points, spin-polarised) on 4 vCPUs (AMD EPYC), summing to 2.2 min.", "r²SCAN single point, 9 runs: from 14 s (8 atoms, 243 k-points, spin-polarised, light settings) to 31 s (16 atoms, 120 k-points, spin-polarised, light settings) on 16 vCPUs (AMD EPYC), summing to 2.9 min.", "r²SCAN relaxation (8 atoms, 240 k-points, 7 steps): 28 s on 16 vCPUs (AMD EPYC).", "r²SCAN single point with band energies (8 atoms, 240 k-points, bands at 377 k-points): 27 s on 16 vCPUs (AMD EPYC).", "Together these used 71 vCPU-minutes."]}}